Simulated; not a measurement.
{"formula": "Ag2CdSnSeS3", "space_group": "Cm", "property": "point defect", "of": {"defect": "Cd vacancy"}, "method": {"name": "DD-RSH-CAM supercell at one k-point, with the atoms held where r²SCAN+rVV10 left them after a search in PBEsol, and corrected for its size", "program": "VASP 6.6.1, with our DFT code for the band gap and the permittivities, and pydefect 0.10.1 for the correction", "known_error": "This sort of defect wasn't checked systematically, but donors' levels deeper than 0.1 eV were 0.4 eV from measured ones on average, and anion vacancies' 0.2 eV."}, "notes": ["Those differ slightly, which adds to the error of any difference between the runs, and can by itself fail a check.", "Only the nearest neighbours are listed, so longer bonds may be left out.", "The remaining notes are on the crystal's structure and ground state.", "r²SCAN+rVV10 puts Cu's and Ag's filled d levels too high, so such a compound's gap is typically 0.6 to 1.1 eV too narrow, and can close."], "caution": "Some of these results are doubtful; see the notes after them.", "values": {"host_band_gap_eV": 1.49}, "structure": {"cell": {"a": 8.214, "b": 8.092, "c": 7.252, "beta": 124.16}, "sites": [["Ag", "4b", 0, 0.2295, 0], ["Cd", "2a", 0.4849, 0, 0.481], ["Sn", "2a", 0.9853, 0, 0.4856], ["Se", "2a", 0.3576, 0, 0.7452], ["S", "2a", 0.8603, 0, 0.7182], ["S", "4b", 0.3681, 0.261, 0.2417]], "relaxed_in": "r²SCAN+rVV10", "starting_structure": "a calculated one from the Open Quantum Materials Database"}, "ground_state": {"method": "r²SCAN+rVV10", "program": "our DFT code", "energy_above_hull_meV_per_atom": 23, "magnetic_order": "none"}, "notes_on_the_results": {"notes": ["Charges from +2 to −2 were calculated, in a supercell of 48 atoms whose images lie 10.9 Å apart. There, at one mean-value k-point, away from Γ, VASP relaxed 23 defect structures with PBEsol, and then, with r²SCAN+rVV10, the best at each charge that the defect held. A relaxation stops, often at its first step in the second functional, once it is predicted to gain under 4 meV more in the first or 8 meV in the second, and that gain is counted. One that runs out of steps may have up to 50 meV left. The size correction (after Kumagai and Oba) uses a static permittivity of 9.0 to 10.1 by axis, from our DFT code's perturbation theory with r²SCAN. That functional gives this crystal a direct gap of only 0.52 eV, so the permittivity is a rough one, from a coarse k-mesh that avoids the points of high symmetry.", "VASP then ran DD-RSH-CAM on two of the defect's structures and on the perfect cell, with the atoms held. Those are the states that were stable in r²SCAN or might become so, and the hybrid hasn't tested any other charge. The valence-band top is the perfect cell's highest level, moved by r²SCAN's step from its k-point to the true top, and the gap of 1.5 eV is DD-RSH-CAM's by our DFT code. These values leave out spin–orbit coupling, which hardly changes the ground state's gap. DD-RSH-CAM's share of exact exchange falls from 100% at short range to 14% at long range, which is the inverse of the crystal's electronic permittivity, and is half way between at 0.4 Å.", "As the Fermi level rises through the gap, the defect's charge seems to go from 0 to −2. (0/−2) isn't settled: at a charge of −1, no state was found that holds its hole, but with a calculated band mass of 0.44 free-electron masses that would be bound too tightly for a hydrogen-like model. Whatever that state's energy, the charges 0 and −2 cross 0.87 eV above the valence-band top and 0.62 eV below the conduction-band bottom. The charge of 0 may not be stable at all, since the state at a charge of −1 may lie lower. No positive state was found to be stable in the gap.", "Counting from the valence-band top, the study from r²SCAN+rVV10's energies, in HSE06's gap of 1.1 eV, has (0/−2) unsettled at 0.48 eV.", "At a charge of −2, its 3 nearest S (at first 2.55 Å away) move about 0.2 Å inwards, and its nearest Se (at first 2.65 Å away) moves about 0.35 Å inwards. At a charge of 0, one Se atom nearby moves 1.1 Å towards the site, and then has 1 S at 2.23 Å and 1 Sn at 2.68 Å.", "At a charge of +2 at least one starting structure didn't settle, or rearranged the whole cell, and is left out. At a charge of 0 or above, the vacancy's holes can bond the anions around it in many ways. So further starting structures brought those anions together, or moved one towards the empty site. The most promising new structures, if any, were also relaxed in r²SCAN+rVV10, and count where it finds them clearly lower. A still lower one isn't ruled out."]}, "run_times": {"this_property": ["Our DFT code, r²SCAN DFPT permittivity and Born charges with their ground state (8 atoms, 180 k-points, further k-points of its own for the field's response): 99 s on 16 vCPUs (AMD EPYC).", "Our DFT code, RPA@r²SCAN dielectric matrix at one q-point with its ground state (8 atoms, 4 k-points, 832 empty bands, 150 eV screening cutoff): 18 s on 16 vCPUs (AMD EPYC).", "Our DFT code, DD-RSH-CAM single point (8 atoms, 75 k-points): 53 s on 16 vCPUs (AMD EPYC).", "Our DFT code, DD-RSH-CAM's screened stand-in single point with band energies (8 atoms, 75 k-points, bands at 1 k-point): 1.8 min on 16 vCPUs (AMD EPYC).", "Our DFT code, r²SCAN single point, 2 runs (8 atoms): 11 s (60 k-points) and 22 s (180 k-points) on 4 vCPUs (AMD EPYC).", "Our DFT code, r²SCAN single point with band energies (8 atoms, 128 k-points, bands at 172 k-points): 14 s on 16 vCPUs (AMD EPYC).", "Our DFT code, r²SCAN single point with band energies, 2 runs (8 atoms): 13 s (100 k-points, bands at 4 k-points) and 18 s (128 k-points, bands at 5 k-points) on 4 vCPUs (AMD EPYC).", "Our DFT code, HSE06 single point with band energies (8 atoms, 75 k-points, bands at 1 k-point): 82 s on 16 vCPUs (AMD EPYC).", "Our DFT code, r²SCAN DFPT permittivity and Born charges with their ground state (8 atoms, 45 k-points): 95 s on 16 vCPUs (AMD EPYC).", "Our DFT code, r²SCAN DFPT Γ-point phonons with their ground state (8 atoms, 45 k-points): 7.3 min on 16 vCPUs (AMD EPYC).", "pydefect, finite-size charge corrections, 17 runs: 2 to 3 s each on 4 vCPUs, summing to 38 s.", "Its runs, timed or not, include those on the perfect crystal, and the semilocal search for the defect's structures."]}}